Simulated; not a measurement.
{"formula": "CdSnSbAs", "space_group": "I2_12_12_1", "property": "Mössbauer parameters", "of": {"nucleus": "121Sb"}, "method": {"name": "r²SCAN+rVV10", "program": "dft", "known_error": "In our tests its isomer shifts missed 16 measured ones by 0.5 mm/s on average, and its quadrupole couplings missed 83 measured ones of various elements, three of them Sb's, by 10% in the median."}, "notes": ["The parameters are for atoms at rest. Velocities are for the γ ray of 37.13 keV. The coupling is eQVzz, for the ground level's tabulated quadrupole moment Q of −543 mb (Stone, IAEA, INDC(NDS)-0833, 2021).", "The isomer shift is against InSb, from the density at the nucleus by a straight line that is fitted to the measured shifts of 16 sites. In our tests that line put InSb itself at +0.47 mm/s, and not at zero. How well it ranks similar crystals hasn't been tested.", "Spin–orbit coupling is left out, which can move the gradients at and beside Sn and Sb. In our tests it moved some heavy elements' by next to nothing, and Bi's in Bi₂Se₃ by over half."], "caution": "The crystal's structure or ground state is in some doubt; see the notes after the results.", "values": {"sites": {"Sb": {"isomer_shift_mm_per_s": -0.09, "quadrupole_coupling_mm_per_s": 10.79, "Vzz_1e21_V_per_m2": -24.6, "asymmetry": 0.73, "Vzz_axis": "at 34° to its shortest bond (to Cd)"}}}, "structure": {"cell": {"a": 6.282, "b": 6.355, "c": 12.459}, "sites": [["Cd", "4c", 0, 0.25, 0.1119], ["Sn", "4c", 0, 0.25, 0.619], ["Sb", "4a", 0.758, 0, 0.25], ["As", "4b", 0.25, 0.9909, 0]], "relaxed_in": "r²SCAN+rVV10", "starting_structure": "a calculated one from the Open Quantum Materials Database"}, "ground_state": {"method": "r²SCAN+rVV10", "program": "dft", "energy_above_hull_meV_per_atom": 21, "magnetic_order": "none"}, "notes_on_the_results": {"notes": ["By Löwdin's projections, Sb's valence shell holds 1.70 s and 3.86 p electrons, of which the p orbital along the axis of Vzz holds 1.57 electrons, and the two across it 1.15 each on average. These counts move charge from anions to cations, so they compare only between sites with like neighbours, and to about 0.03 electron. In our tests such counts followed large changes of a gradient, but not always those of about 10%. In a few test crystals an s electron was worth about −19 mm/s of shift, and a p electron +1.", "The remaining notes are on the crystal's structure and ground state.", "The ground state's bands, in r²SCAN+rVV10, touch or overlap only slightly, and that functional can close a real gap."]}, "run_times": {"this_property": ["r²SCAN+rVV10 single point with electric field gradients, 2 runs (8 atoms): 29 s (768 k-points) and 34 s (1,600 k-points) on 16 vCPUs (AMD EPYC).", "r²SCAN+rVV10 single point (8 atoms, 360 k-points): 19 s on 16 vCPUs (AMD EPYC).", "Together these used 22 vCPU-minutes."]}}